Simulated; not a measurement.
{"formula": "Ca8As5S", "space_group": "I-4", "property": "plasma frequency and Fermi velocity", "method": {"name": "r²SCAN+rVV10", "program": "The DFT code and BoltzTraP2 26.3.1", "known_error": "In our tests on 28 metals, its plasma frequencies missed the measured ones by 13% in the median and were mostly too high, most of all in the magnets Fe and FeSn, at 1.7 and 2.6 times the measured."}, "notes": ["BoltzTraP2 interpolated the bands from 105 irreducible k-points. The sums over the Fermi surface are at 300 K, without spin–orbit coupling. The plasma frequency is Drude's, unscreened. All electrons are taken to have one mean free path λ, which isn't calculated. Correlations that make electrons heavier are left out."], "structure": {"cell": {"a": 8.814, "c": 8.871}, "sites": [["Ca", "8g", 0.0664, 0.1839, 0.3029], ["Ca", "8g", 0.0734, 0.3197, 0.9405], ["As", "2a", 0, 0, 0], ["As", "8g", 0.1282, 0.2516, 0.6215], ["S", "2c", 0, 0.5, 0.25]], "relaxed_in": "r²SCAN+rVV10", "starting_structure": "a calculated one from the Alexandria database"}, "values": {"plasma_frequency_eV": 1.64, "rms_fermi_velocity_1e5_m_per_s": 2.33, "resistivity_times_mean_free_path_1e-16_ohm_m2": 46.0, "lowest_plasma_frequency_eV": 1.64, "highest_plasma_frequency_eV": 1.65, "resistivity_times_mean_free_path_along_best_axis_1e-16_ohm_m2": 45.2, "resistivity_times_mean_free_path_along_worst_axis_1e-16_ohm_m2": 47.8}, "ground_state": {"method": "r²SCAN+rVV10", "program": "dft", "energy_above_hull_meV_per_atom": 28, "magnetic_order": "none"}, "notes_on_the_results": {"notes": ["The plasma frequency is 1.64 eV in the ab plane and 1.65 along c, with a root mean square of 1.64. On their own k-mesh, these sums have 0.47 states per eV and atom at the Fermi level.", "The resistivity times λ is 45.2 × 10⁻¹⁶ Ω m² in the ab plane and 47.8 along c, with a harmonic mean of 46.0.", "The remaining notes are on the crystal's structure and ground state.", "The ground state's Fermi level lies about 0.5 eV below a gap of about 1.9 eV, with 1 hole between them for every 14 atoms."]}, "run_times": {"this_property": ["r²SCAN+rVV10 single point with band energies, 3 runs (14 atoms, 5×5×5 k-mesh): from 15 s (bands at 36 k-points) to 40 s (bands at 320 k-points) on 16 vCPUs (AMD EPYC), summing to 80 s.", "BoltzTraP2, band interpolation and Boltzmann transport, 2 runs (14 atoms, 4 bands): 4 s (36 irreducible k-points) and 4 s (105 irreducible k-points) on 4 vCPUs (AMD EPYC).", "Together these used 22 vCPU-minutes."]}}